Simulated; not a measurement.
{"formula": "BaY6Si3B6O24F2", "space_group": "P3m1", "property": "dielectric response", "method": {"name": "r²SCAN perturbation theory, at 0 K", "program": "dft", "known_error": "In our tests against measurements, in r²SCAN, electronic permittivities of main-group and closed-shell compounds were typically 4% too high (65 crystals), and static ones under 20 were 4% off (85, mostly measured at room temperature)."}, "notes": ["The indices and the reflectance, at normal incidence, hold well below the gap and above the vibrations, and the polarisability is by Clausius and Mossotti's relation. A single permittivity is a mean over directions, and the single index and the reflectance follow from the mean electronic permittivity. The principal indices are listed lowest first, and the birefringence is their spread.", "Tensors have x along a and y in the plane of a and b, and a Born tensor is that of the atom at its site's listed position, with a row for each direction of the field. An element's sites are numbered in the structure's order.", "The listed frequencies are harmonic, at Γ and transverse, with each degenerate set given once. Stability away from Γ wasn't calculated.", "The static permittivity is for a cell that keeps its shape, so it leaves out any part from a piezoelectric strain.", "The remaining notes are on the crystal's structure and ground state.", "The gap in r²SCAN is typically 20 to 30% too narrow, by our tests."], "structure": {"cell": {"a": 10.644, "c": 4.687}, "sites": [["Ba", "1a", 0, 0, -0.0074], ["Y", "3d", 0.2151, 0.7849, 0.0511], ["Y", "3d", 0.7842, 0.2158, 0.0038], ["Si", "3d", 0.4927, 0.5073, 0.6022], ["B", "6e", 0.2505, 0.0002, 0.5223], ["O", "3d", 0.1105, 0.8895, 0.4007], ["O", "3d", 0.4262, 0.5738, 0.8221], ["O", "3d", 0.5694, 0.4306, 0.7713], ["O", "3d", 0.856, 0.144, 0.4076], ["O", "6e", 0.002, 0.263, 0.8243], ["O", "6e", 0.0261, 0.3922, 0.3806], ["F", "1b", "1/3", "2/3", 0.2585], ["F", "1c", "2/3", "1/3", 0.2064]], "relaxed_in": "r²SCAN", "starting_structure": "a calculated one from the Materials Project"}, "values": {"static_permittivity": 10.3, "electronic_permittivity": 3.19, "ionic_permittivity": 7.12, "refractive_index": 1.79, "principal_refractive_indices": [1.762, 1.799, 1.799], "birefringence": 0.036, "reflectance_below_the_gap": 0.08, "electronic_polarisability_Å3_per_formula_unit": 46.3, "static_permittivity_tensor": [[10.6, 0, 0], [0, 10.6, 0], [0, 0, 9.78]], "electronic_permittivity_tensor": [[3.23, 0, 0], [0, 3.23, 0], [0, 0, 3.11]], "born_charges_e": [{"site": "Ba", "mean": 2.78, "tensor": [[2.95, 0, 0], [0, 2.95, 0], [0, 0, 2.46]]}, {"site": "Y1", "mean": 3.75, "tensor": [[3.84, 0.08, -0.13], [0.08, 3.93, 0.07], [-0.19, 0.11, 3.47]]}, {"site": "Y2", "mean": 3.73, "tensor": [[3.92, -0.04, 0.17], [-0.04, 3.88, -0.1], [0.2, -0.12, 3.4]]}, {"site": "Si", "mean": 3.32, "tensor": [[3.12, 0.32, 0.05], [0.32, 3.49, -0.03], [0.05, -0.03, 3.36]]}, {"site": "B", "mean": 2.44, "tensor": [[2.29, 0.02, 0.11], [0.1, 2.5, 0.07], [0.13, -0.02, 2.54]]}, {"site": "O1", "mean": -1.93, "tensor": [[-1.77, -0.49, -0.05], [-0.49, -2.34, 0.03], [-0.03, 0.02, -1.68]]}, {"site": "O2", "mean": -1.98, "tensor": [[-1.91, -0.28, 0.57], [-0.28, -2.23, -0.33], [0.5, -0.29, -1.8]]}, {"site": "O3", "mean": -1.99, "tensor": [[-2.05, -0.22, -0.56], [-0.22, -2.31, 0.32], [-0.47, 0.27, -1.6]]}, {"site": "O4", "mean": -1.92, "tensor": [[-1.64, -0.54, -0.25], [-0.54, -2.26, 0.15], [-0.26, 0.15, -1.86]]}, {"site": "O5", "mean": -2.03, "tensor": [[-2.04, -0.2, 0.06], [-0.22, -1.74, -0.07], [0.02, -0.16, -2.32]]}, {"site": "O6", "mean": -1.92, "tensor": [[-1.67, 0.39, 0.28], [0.41, -2.15, 0], [0.31, -0.06, -1.95]]}, {"site": "F1", "mean": -1.31, "tensor": [[-1.48, 0, 0], [0, -1.48, 0], [0, 0, -0.99]]}, {"site": "F2", "mean": -1.33, "tensor": [[-1.51, 0, 0], [0, -1.51, 0], [0, 0, -0.96]]}], "infrared_active_frequencies_cm-1": [84, 102, 114, 117, 126, 147, 164, 170, 180, 188, 201, 205, 212, 229, 239, 242, 255, 268, 271, 278, 280, 284, 301, 315, 320, 328, 340, 357, 371, 380, 393, 403, 423, 435, 435, 463, 467, 488, 515, 532, 533, 578, 614, 623, 661, 664, 704, 749, 777, 781, 815, 849, 873, 890, 896, 920, 941, 967, 977, 998, 1022, 1039, 1047, 1072, 1095, 1119], "permittivity_that_each_adds": [0.36, 0.63, 0.34, 0.1, 0.1, 0.0, 0.0, 0.12, 0.13, 0.35, 0.03, 0.0, 1.02, 0.01, 0.02, 0.62, 0.4, 0.3, 0.01, 0.12, 0.04, 0.08, 0.36, 0.02, 0.11, 0.01, 0.06, 0.04, 0.0, 0.0, 0.0, 0.07, 0.0, 0.02, 0.13, 0.01, 0.0, 0.0, 0.0, 0.0, 0.19, 0.31, 0.01, 0.02, 0.01, 0.01, 0.03, 0.13, 0.07, 0.0, 0.31, 0.01, 0.01, 0.0, 0.03, 0.0, 0.04, 0.07, 0.01, 0.0, 0.08, 0.0, 0.0, 0.0, 0.0, 0.19], "other_optical_frequencies_cm-1": [135, 164, 199, 251, 299, 397, 424, 453, 485, 608, 632, 732, 826, 874, 997, 1044], "highest_polar_longitudinal_frequency_cm-1": 1240}, "ground_state": {"method": "r²SCAN", "program": "dft", "energy_above_hull_meV_per_atom": 0, "magnetic_order": "none"}, "notes_on_the_results": {"notes": ["Of the 7.12 that the ions add to the mean permittivity, 1.02 comes from the vibration at 212 cm⁻¹ (kinetic energy 43% O and 37% Y), 0.63 from that at 102 cm⁻¹ (79% Ba and 11% Y) and 0.62 from that at 242 cm⁻¹ (35% F, 34% Y and 26% O). The lowest vibration that adds 0.1 or more is at 84 cm⁻¹ (83% Ba), and adds 0.36. The polar vibrations' mean frequency, weighted by what each adds and taken over inverse squares, is 176 cm⁻¹.", "The lowest optical vibration's kinetic energy is 83% Ba, and the highest one's 74% B and 24% O."]}, "run_times": {"this_property": ["r²SCAN DFPT Γ-point phonons, permittivity and Born charges with their ground state (42 atoms, 36 k-points, further k-points of its own for the field's response): 2.6 min on 16 vCPUs (AMD EPYC)."]}}